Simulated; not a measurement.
{"material": "amorphous Sn₇₃W₁₄Zn₁₃ oxide", "family": "amorphous oxide semiconductors", "design": {"base": "Sn", "second": "Zn", "second_percent": 13, "third": "W", "third_percent": 14, "fourth": null, "fourth_percent": 0}, "nominal_atomic_percent": {"O": 66.78, "Sn": 24.25, "W": 4.65, "Zn": 4.32}, "method": "One cell of this glass, which learned potentials quenched from the melt and DFT then relaxed. One cell's values scatter about the glass's. Springs kept the hot anions from pairing. So fast a quench leaves more disorder than a real glass has, and the composition may really crystallise or unmix. VASP then calculated the cells in r²SCAN+rVV10 at one k-point, without spin. A cell counts as relaxed if no force is over 0.15 eV/Å. A learned potential proposes how the ions follow a strain or a field, and directions in which it slides are pinned. That can leave one cell's modulus a fifth too high. The moduli are Voigt's averages, an upper bound. Neighbours are counted within 1.32 times the cation's usual distance to its three nearest anions, and their means are over the cations. The mean bond length averages each kind of bond's median. The formation energy is from the elements' crystals and molecules, whose runs had their own cutoff and k-meshes, with no correction. The electrons' responses are plain r²SCAN's. ε∞ is from our DFT code, by perturbation theory on a 3×3×3 mesh, with the cells as VASP had relaxed them. The ions' part of κ is VASP's, with Born charges from a finite field at one k-point. The spectrum is VASP's, of independent electrons on a 3×3×3 mesh, with the empty bands raised by HSE06's shift. Tauc's line is fitted where α is 30,000 to 200,000 per cm, and no gap is given where it ends well below the cells' lowest transitions. The index is at 633 nm, from our DFT code's ε∞, with that spectrum's dispersion.", "check_against_measurements": {"summary": "Against measurements on dense films and bulk glasses of oxides and oxynitrides, this method's mean error, and its root-mean-square error in a change, were: density 1% low and 5% (45 cases); Young's modulus 18% low and 21% (29 cases); index 1% high and 3% (34 cases); dielectric constant κ 3% low and 37% (76 cases); Tauc gap 13% low and 23% (31 cases, and 1 with no value). Over amorphous materials of all sorts, they were 1% high and 2% for 50 bond lengths, and 1% high and 13% for 53 coordination numbers. No formation energy or thermal conductivity was compared. Those cases had ε∞ from VASP's finite field at one k-point, so the index and κ with our DFT code's ε∞ haven't been compared with measurements.", "properties": {"density": {"bar": "met", "least_change_taken_as_resolved": "12%"}, "Young's modulus": {"bar": "missed, with an error in a change of 21% (23% among films), against a bar of 11% and 64% for predicting no change", "least_change_taken_as_resolved": "26%"}, "refractive index": {"bar": "missed, with an error in a change of 4.1% among films, against a bar of 3.5% and 19% for predicting no change", "least_change_taken_as_resolved": "7%"}, "dielectric constant κ": {"bar": "missed, with an error in a change of 37% (45% among films), against a bar of 15% and 90% for predicting no change", "least_change_taken_as_resolved": "57%"}, "mean bond length": {"bar": "missed, with an error in a change of 2.7% among films, against a bar of 2% and 22% for predicting no change", "least_change_taken_as_resolved": "4%"}, "mean coordination number": {"bar": "missed, with an error in a change of 13% (15% among films), against a bar of 10% and 69% for predicting no change", "least_change_taken_as_resolved": "17%"}}}, "atoms_in_the_cell": {"O": 67, "Sn": 25, "W": 4, "Zn": 5}, "density_g_per_cm3": 6.516, "youngs_modulus_gpa": 129.029, "mean_coordination": 5.559, "mean_bond_length_angstrom": 2.028, "formation_energy_ev_per_atom": -1.815, "static_dielectric_constant": 13.701, "refractive_index": 2.103, "tauc_gap_ev": 3.132, "bulk_modulus_gpa": 113.062, "shear_modulus_gpa": 49.256, "electronic_dielectric_constant": 4.225, "hse06_gap_between_levels_at_gamma_ev": 2.862, "failures": [], "structure_from_the_learned_potential": {"cubic_cell_side_angstrom": 10.949, "positions_angstrom": {"O": [[10.402, 2.882, 10.391], [3.783, 0.627, 2.071], [5.826, 9.599, 2.599], [8.169, 8.83, 1.66], [3.392, 6.018, 8.029], [5.093, 7.973, 7.326], [8.118, 1.554, 9.189], [7.717, 9.703, 10.05], [5.835, 6.39, 2.031], [4.922, 2.367, 0.215], [7.758, 8.904, 4.503], [2.228, 10.817, 0.087], [3.235, 6.128, 3.618], [3.88, 1.122, 8.876], [10.212, 9.172, 3.477], [9.716, 2.761, 1.931], [7.126, 6.699, 9.199], [1.451, 8.882, 8.86], [5.154, 3.856, 8.124], [1.025, 1.211, 9.134], [4.518, 4.717, 5.648], [6.123, 8.223, 0.223], [1.965, 4.608, 6.036], [9.72, 8.228, 5.973], [3.09, 10.16, 7.066], [0.353, 10.258, 5.997], [0.263, 6.051, 1.358], [1.784, 7.682, 6.562], [7.677, 8.581, 7.581], [2.92, 5.881, 0.77], [9.806, 5.429, 6.192], [4.136, 8.146, 9.679], [8.327, 0.138, 6.394], [7.459, 3.467, 0.608], [8.634, 6.287, 3.35], [3.387, 8.289, 1.781], [6.175, 1.463, 3.701], [0.864, 4.927, 9.686], [0.763, 6.612, 3.92], [4.596, 3.802, 2.401], [1.025, 8.765, 1.784], [2.466, 2.759, 10.747], [6.002, 10.409, 8.325], [8.228, 3.229, 6.055], [5.701, 7.208, 4.411], [6.782, 4.208, 3.775], [5.543, 10.138, 5.494], [10.516, 8.492, 10.698], [1.371, 3.193, 2.591], [8.93, 5.766, 0.253], [10.131, 3.821, 4.158], [10.201, 6.976, 8.495], [2.864, 10.059, 4.056], [0.718, 0.56, 2.671], [8.122, 4.456, 8.703], [7.452, 0.941, 1.267], [9.158, 0.963, 4.093], [0.776, 1.958, 5.044], [3.729, 1.245, 5.455], [6.195, 1.738, 6.738], [10.826, 3.177, 7.753], [2.497, 3.315, 8.135], [10.116, 0.105, 0.374], [10.072, 10.076, 8.403], [5.019, 10.702, 10.829], [7.324, 6.249, 6.142], [5.185, 5.282, 10.658]], "Sn": [[4.794, 0.009, 3.783], [6.172, 8.479, 9.115], [10.064, 9.359, 1.526], [0.111, 8.564, 7.349], [8.795, 1.922, 0.161], [6.479, 8.281, 5.931], [2.004, 0.239, 5.538], [3.776, 4.048, 0.621], [6.737, 10.103, 0.839], [7.202, 5.074, 10.41], [0.176, 3.84, 5.93], [10.671, 6.459, 10.419], [5.041, 5.306, 3.728], [4.776, 0.369, 7.045], [2.384, 10.151, 2.067], [3.174, 8.188, 7.908], [8.107, 10.667, 8.349], [1.87, 6.874, 2.299], [7.511, 1.611, 5.174], [8.507, 6.249, 7.72], [9.445, 10.107, 5.018], [6.998, 7.792, 2.941], [8.286, 4.888, 4.879], [4.512, 7.152, 0.547], [0.488, 10.376, 9.884]], "W": [[0.087, 2.205, 3.139], [0.892, 3.076, 9.276], [3.798, 1.024, 10.625], [3.715, 4.455, 7.279]], "Zn": [[7.164, 2.985, 7.895], [6.32, 2.723, 2.123], [10.056, 7.34, 4.272], [2.139, 6.336, 5.216], [9.636, 4.983, 1.97]]}}, "structure_relaxed_by_dft": {"cubic_cell_side_angstrom": 10.914, "positions_angstrom": {"O": [[10.377, 2.888, 10.379], [3.761, 0.633, 2.051], [5.803, 9.568, 2.587], [8.156, 8.79, 1.649], [3.366, 6.003, 8.02], [5.066, 7.956, 7.297], [8.094, 1.562, 9.161], [7.708, 9.67, 10.016], [5.826, 6.345, 2.014], [4.911, 2.355, 0.226], [7.725, 8.89, 4.477], [2.216, 10.758, 0.086], [3.229, 6.1, 3.603], [3.869, 1.114, 8.851], [10.184, 9.148, 3.466], [9.675, 2.779, 1.937], [7.059, 6.671, 9.147], [1.447, 8.832, 8.839], [5.162, 3.86, 8.125], [1.03, 1.195, 9.087], [4.519, 4.714, 5.64], [6.114, 8.186, 0.228], [1.972, 4.579, 6.021], [9.675, 8.199, 5.947], [3.075, 10.137, 7.055], [0.348, 10.225, 5.972], [0.254, 6.016, 1.346], [1.783, 7.664, 6.524], [7.659, 8.542, 7.548], [2.889, 5.858, 0.763], [9.789, 5.43, 6.183], [4.111, 8.135, 9.658], [8.286, 0.142, 6.362], [7.435, 3.462, 0.6], [8.597, 6.267, 3.331], [3.386, 8.264, 1.785], [6.159, 1.455, 3.681], [0.873, 4.921, 9.638], [0.749, 6.532, 3.91], [4.568, 3.775, 2.412], [1.018, 8.713, 1.788], [2.447, 2.731, 10.729], [5.998, 10.385, 8.289], [8.243, 3.221, 6.044], [5.668, 7.186, 4.386], [6.77, 4.16, 3.783], [5.518, 10.111, 5.479], [10.48, 8.473, 10.665], [1.381, 3.178, 2.571], [8.878, 5.776, 0.249], [10.107, 3.809, 4.152], [10.167, 6.962, 8.465], [2.845, 10.037, 4.05], [0.709, 0.547, 2.65], [8.121, 4.455, 8.676], [7.444, 0.936, 1.277], [9.145, 0.98, 4.066], [0.774, 1.959, 5.037], [3.714, 1.266, 5.438], [6.171, 1.762, 6.703], [10.773, 3.137, 7.737], [2.503, 3.291, 8.124], [10.08, 0.122, 0.364], [10.045, 10.05, 8.361], [5.019, 10.659, 10.796], [7.288, 6.221, 6.109], [5.146, 5.253, 10.621]], "Sn": [[4.776, 0.01, 3.764], [6.151, 8.464, 9.087], [10.036, 9.352, 1.52], [0.112, 8.532, 7.314], [8.771, 1.927, 0.163], [6.45, 8.255, 5.903], [1.995, 0.254, 5.534], [3.748, 4.029, 0.636], [6.731, 10.067, 0.839], [7.163, 5.065, 10.369], [0.17, 3.832, 5.933], [10.627, 6.439, 10.383], [5.034, 5.277, 3.722], [4.763, 0.387, 7.028], [2.371, 10.109, 2.063], [3.162, 8.163, 7.884], [8.091, 10.643, 8.319], [1.856, 6.836, 2.295], [7.494, 1.63, 5.147], [8.468, 6.255, 7.69], [9.408, 10.082, 4.995], [6.977, 7.759, 2.922], [8.276, 4.875, 4.86], [4.491, 7.126, 0.541], [0.488, 10.337, 9.845]], "W": [[0.086, 2.2, 3.134], [0.897, 3.063, 9.254], [3.782, 1.009, 10.607], [3.713, 4.439, 7.267]], "Zn": [[7.151, 2.985, 7.878], [6.292, 2.7, 2.097], [10.035, 7.309, 4.256], [2.146, 6.31, 5.202], [9.592, 4.943, 1.95]]}}, "run_times": ["r²SCAN response to a field in our DFT code, 4 runs (100 to 101 atoms): 30 to 32 s each on one H100."]}